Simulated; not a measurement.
{"formula": "MgIn2Ga6", "space_group": "P6/mmm", "property": "optical response and colour of a metal", "method": {"name": "r²SCAN", "program": "dft", "known_error": "In our tests on 21 metals, its reflectance near 633 nm missed the measured one by 4 percentage points in the median, but by 19 to 28 in copper, TiN and AuAl₂, and in an earlier test by 38 in VN."}, "notes": ["The spectrum is that of independent particles, without local fields or spin–orbit coupling. The free electrons' damping isn't calculated, but taken as 0.1 eV. The transitions between bands are smeared by 0.1 eV, and their lifetimes, which would smooth peaks and dips, are left out.", "A reflectance is a flat surface's at normal incidence, and the colour is that of its mirror reflection in daylight. They and ε are means over polarisations. The film is free-standing and has that mean ε, and the sunlight is AM1.5G. The sphere is far smaller than the wavelength, and a value for a range is a mean over photon energy. The dip is the lowest clear local minimum from 390 to 750 nm, and its place is only rough.", "The lowest plasmon is taken as the first energy at which ε₁ rises through zero with an ε₂ under 2, or under 5 if that zero is sharp. The strongest peak of energy loss can lie far higher. Over 8 eV ε₁ often grazes zero, so the plasmon can be many eV wide, and another zero could have counted. Its energy hasn't been tested against measurement."], "values": {"unscreened_plasma_energy_of_free_electrons_eV": 6.9, "least_unscreened_plasma_energy_over_polarisations_eV": 6.75, "polarisation_of_plasmon_and_onset": "none, as they are those of the mean ε", "lowest_plasmon_eV": 12.81, "interband_onset_eV": null, "reflectance_percent": {"450 nm": 76, "550 nm": 72, "633 nm": 75, "650 nm": 74}, "permittivity_at_633_nm": {"ε1": -17, "ε2": 38}, "dip_in_reflectance": {"wavelength_nm": 530, "reflectance_percent": 70}, "interband_ε2": {"0.5 eV": 98, "0.75 eV": 70, "1 eV": 47, "1.25 eV": 38, "1.5 eV": 37, "2 eV": 37, "3 eV": 12, "5 eV": 2.9}, "plasmonic_quality_−ε1/ε2_at_633_nm": 0.45, "colour_CIELAB": {"L*": 89, "a*": 3, "b*": -2, "C*": 3}, "sunlight_absorbed_by_an_opaque_piece_percent": 23, "daylight_through_a_10_nm_film_percent": 11, "width_of_hyperbolic_range_eV": 0.0, "absorption_of_a_small_sphere_in_water_um2_per_um3": {"400 to 700 nm": 9.2, "700 to 1350 nm": 2.6}, "mean_interband_ε2_from_800_to_2500_nm": 55}, "structure": {"cell": {"a": 7.4, "c": 4.068}, "sites": [["Mg", "1a", 0, 0, 0], ["In", "2c", "1/3", "2/3", 0], ["Ga", "6k", 0.3327, 0, 0.5]], "relaxed_in": "r²SCAN", "starting_structure": "a calculated one from the Alexandria database"}, "ground_state": {"method": "r²SCAN", "program": "dft", "energy_above_hull_meV_per_atom": 107, "magnetic_order": "none"}, "notes_on_the_results": {"notes": ["The free electrons' plasma energy is 6.90 eV (6.8 across c and 7.2 along c). With the transitions between bands, the lowest plasmon lies at 12.81 eV, where the mean ε₁ rises through zero and ε₂, with the free electrons' part, is 0.13.", "The mean ε₂ of the transitions between bands is already over 1 at 0.3 eV, the lowest energy that is looked at, so no onset is given. A clear window, in which it stays under 1 just above the plasmon, is looked for only where the plasmon lies under 5 eV.", "At 633 nm, depending on the polarisation, it reflects 73% across c and 79% along c, a contrast of 6 points.", "Between 0.5 and 5 eV, a small sphere of it in water absorbs with its most prominent peak at 2.28 eV, where its cross-section for each volume is 10 μm² per μm³ and ε is −5.4 + 11i for the polarisation that absorbs most. By 5 eV that cross-section has risen further, to 66. The sphere's plasmon needs ε₁ near −3.5 and a small ε₂."]}, "run_times": {"this_property": ["r²SCAN single point with independent-particle optics (9 atoms, 396 k-points, 114 bands, k·p interpolation between the k-points): 84 s on 4 vCPUs (Intel Xeon)."]}}